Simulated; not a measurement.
{"formula": "MoCrB2", "space_group": "I4_1md", "property": "magnetic ground state among collinear orders", "method": {"name": "r²SCAN", "program": "dft", "known_error": "On metals of V to Ni other than oxides and halides in our tests, it told rightly whether a magnet has a net moment or is an antiferromagnet in 82 of 96, made strong magnets' net moments 14% too large on average, and gave moments to 13 of 22 that have no magnetic order. Its competing phases and elements may have used any of our builds. Put on one zero, their energies agreed within 0.13 meV per atom in nine of ten, but about one magnetic run in fifty ended in another state."}, "notes": ["The moments are spins alone, and a site's is that within a sphere whose radius is about 0.4 of its atom's shortest bond.", "r²SCAN puts the magnetic metals Cr, Fe and Co too low in energy beside many of their compounds, so one that has been made can seem unstable, most of all where that element is among its competing phases.", "Plain r²SCAN's moments in the antiferromagnetic metals that we tested were about right where the measured ones are large, but 1 to 2 μB too high where those are about 2 μB or less. Plain r²SCAN also gives moments, small or large, to many metals that have no magnetic order."], "caution": "Some of these results are doubtful; see the notes after them.", "structure": {"cell": {"a": 3.037, "c": 16.335}, "sites": [["Mo", "4a", 0, 0, 0], ["Cr", "4a", 0, 0, 0.394], ["B", "4a", 0, 0, 0.5446], ["B", "4a", 0, 0, 0.8565]], "relaxed_in": "r²SCAN", "starting_structure": "a calculated one from the Open Quantum Materials Database"}, "values": {"magnetic_order": "antiferromagnetic", "kind_of_order_is_decided_in_this_method": true, "net_moment_μB_per_formula_unit": 0.0, "site_moments_μB": {"Cr": [1.08, -1.08]}, "list_of_orders": [{"order": "the ground state's order (spins opposed in all of the Cr–Cr pairs at 3.02 Å)", "energy_meV_per_magnetic_atom": -25}, {"order": "spins opposed in half of the Cr–Cr pairs at 3.02 Å (0.6 to 0.9 μB on Cr)", "energy_meV_per_magnetic_atom": -14.2}, {"order": "no moments", "energy_meV_per_magnetic_atom": 0}]}, "ground_state": {"method": "r²SCAN", "program": "dft", "energy_above_hull_meV_per_atom": 29}, "notes_on_the_results": {"notes": ["By their coarse meshes of k-points, the list's energies can be several meV off.", "Spins are opposed in all of the Cr–Cr pairs at 3.04 Å and in none at 4.29 Å. The spins form (110) layers 1.1 Å apart, two up and two down.", "This is the lowest state found from 13 collinear starts. The list's distances and energies, per Cr, are from rougher runs with fewer k-points, on the structure relaxed from parallel spins. With the two compared states relaxed and with the full k-points, this state lies 30 meV per Cr below the state without moments."]}}